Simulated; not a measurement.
{"formula": "BiAuIn4Se8", "space_group": "R3m", "property": "orbital make-up of the electronic states", "method": {"name": "r²SCAN+rVV10, with Löwdin's projections of the states", "program": "our DFT code", "known_error": "In our tests on 61 crystals, our DFT code and VASP agreed within 0.05 eV on a centre and 1 point on a share nine times in ten, but another choice of orbitals often changes a share by 10 to 60% of itself, and typically moves a centre by 0.1 eV, or by 0.3 for an early metal's d and 0.7 for a metal's p."}, "notes": ["Our DFT code projects the states on free atoms' orbitals, made orthogonal by Löwdin's method, and our own script averages over energy, so counts and shares are approximate.", "A shell's centre is the mean energy of the middle 80% of its filled states, over all its element's atoms, and its marks are the means around their 10% and 90% points. Its count includes its share of the bonds, so a formally empty shell has one too.", "Energies are from the valence-band top, and states are counted down to −12 eV, or −17 for Bi 6s, Bi 6p, In 5s, In 5p and Se 4p. A shell may have gaps between its marks, so its centre is a mean and needn't be a level. Weight in a distant band can pull a mark far out, and the centre too.", "The shares of the highest filled and the lowest empty state are means over any states that are degenerate with them. Those within 0.3 eV can differ, since a flatter band nearby can outweigh that state.", "The rest of the states lies in shells that aren't named, such as most elements' outer s, or in no orbital, as between the atoms. Most metals' empty p shells aren't projected on, so their neighbours' counts and shares take in part of that weight.", "The remaining notes are on the crystal's structure and ground state.", "The ground state's two gaps alone don't show whether spin–orbit coupling has inverted the bands.", "Without spin–orbit coupling, the gap in r²SCAN+rVV10 of a compound of Pb, Bi or Po can be far wider than the real one, as it is in PbTe and Bi₂Te₃."], "values": {"filled_shells": {"Bi 6s": {"electrons_per_atom": 2.0, "centre_eV": -9.86, "lower_mark_eV": -13.7, "upper_mark_eV": -2.1}, "Bi 6p": {"electrons_per_atom": 2.3, "centre_eV": null, "lower_mark_eV": null, "upper_mark_eV": -1.5}, "Au 5d": {"electrons_per_atom": 9.7, "centre_eV": -2.96, "lower_mark_eV": -4.3, "upper_mark_eV": -0.7}, "In 5s": {"electrons_per_atom": 1.0, "centre_eV": -6.04, "lower_mark_eV": -11.9, "upper_mark_eV": -3.3}, "In 5p": {"electrons_per_atom": 1.6, "centre_eV": null, "lower_mark_eV": null, "upper_mark_eV": -1.7}, "Se 4p": {"electrons_per_atom": 4.5, "centre_eV": -2.57, "lower_mark_eV": -5.4, "upper_mark_eV": -0.6}}, "shares_within_0.3_eV_of_the_valence_band_top_percent": {"Se 4p": 72, "Au 5d": 17, "Bi 6s": 4, "In 5p": 2, "Bi 6p": 1, "In 5s": 1, "the rest": 4}, "shares_within_0.3_eV_of_the_conduction_band_bottom_percent": {"Se 4p": 40, "In 5s": 28, "In 5p": 9, "Au 5d": 9, "Bi 6p": 1, "Bi 6s": 1, "the rest": 13}, "shares_of_the_highest_filled_state_percent": {"Se 4p": 76, "Bi 6s": 11, "Au 5d": 8, "Bi 6p": 2, "In 5p": 1, "the rest": 2}, "shares_of_the_lowest_empty_state_percent": {"Se 4p": 34, "In 5s": 28, "In 5p": 10, "Au 5d": 9, "Bi 6p": 2, "Bi 6s": 1, "the rest": 16}}, "structure": {"cell": {"a": 8.104, "c": 19.888}, "sites": [["Bi", "3a", 0, 0, 0], ["Au", "3a", 0, 0, 0.3638], ["In", "3a", 0, 0, 0.6175], ["In", "9b", 0.1736, 0.8264, 0.8255], ["Se", "3a", 0, 0, 0.2366], ["Se", "3a", 0, 0, 0.7522], ["Se", "9b", 0.1636, 0.8364, 0.0836], ["Se", "9b", 0.1732, 0.8268, 0.5693]], "relaxed_in": "r²SCAN+rVV10", "starting_structure": "a calculated one from the Alexandria database"}, "ground_state": {"method": "r²SCAN+rVV10", "program": "our DFT code", "energy_above_hull_meV_per_atom": 46, "magnetic_order": "none"}, "notes_on_the_results": {"notes": ["Part of Bi 6p lies far down, among the s bands, which pull its lower mark down to −10.6 eV, and can pull its centre too, which comes out at −3.86 eV, so neither is given as a value.", "Part of In 5p lies far down, among the s bands, which pull its lower mark down to −13.2 eV, and can pull its centre too, which comes out at −5.71 eV, so neither is given as a value.", "These states are calculated without spin–orbit coupling, which would split Au 5d, Bi 6p, In 5p and Se 4p, and could mix or swap the make-up of the band edges."]}, "run_times": {"this_property": ["Our DFT code, r²SCAN+rVV10 single point with density of states (14 atoms, 5×5×5 k-mesh, 9×9×9 k-mesh for the density of states): 65 s on 16 vCPUs (AMD EPYC)."]}}